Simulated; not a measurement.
{"material": "Tl(0001) on CoO-ended PtCoO₂(01−11) (delafossite structure)", "family": "metal films on metallic oxides", "design": {"metal": "Tl(0001)", "substrate": "PtCoO2(01-11):CoO"}, "interface": "Tl(0001) on CoO-ended PtCoO₂(01−11) (delafossite structure)", "metal_structure": "hcp", "model": "A clean film on a clean face, at 0 K. It is strained to a common cell with at least six of its atoms to a layer, and never to a smaller one or a multiple of that, even where the two lattices match, so it usually meets the face at many different sites. The work of adhesion is the work to part them, or twice the metal's surface energy if that is less. The contact angle follows from it by the Young–Dupré equation.", "method": "r²SCAN+rVV10 with PAW at 450 eV, in the DFT code. The learned potential PET-MAD searched for the face's reconstruction and the film's placing, and DFT relaxed the lowest that it found, with the ceramic's lower half held and the film's outer layers rigid. There is no dipole correction. Each material's crystal and surface energy, and an insulator's band edges, were calculated once beforehand, and aren't among this design's timed runs.", "check_against_measurements": {"summary": "No measurement of wetting was found for these crystals, so the values are unchecked. On insulating oxides and halides, the same method's changes were 0.73 J/m² off, against 0.84 for predicting none.", "properties": {}}, "warnings": ["This face's ending names its highest atoms, or an ionic crystal's highest cation, which needn't make up its whole outer plane.", "To fit the cell, the film is strained by over 7% in one direction, far more than a thick film would hold. The work to part is that strained film's, while the metal's surface energy, which sets the contact angle and caps the work of adhesion, is the unstrained one."], "caution": "Some of these results are doubtful; see the notes after them.", "work_of_adhesion_J_per_m2": 0.94, "work_to_part_J_per_m2": 1.68, "work_to_part_before_sides_relax_J_per_m2": 1.97, "work_to_part_by_PET_MAD_J_per_m2": 1.33, "given_back_as_sides_relax_J_per_m2": {"film": 0.18, "ceramic": 0.11}, "contact_angle_degrees": 0, "metal_surface_energy_J_per_m2": 0.47, "ceramic_surface_energy_mean_of_both_faces_J_per_m2": 2.37, "first_layer_above_highest_ceramic_atom_angstrom": 1.43, "first_layer_to_nearest_ceramic_atom": {"Tl–Co": {"least_angstrom": 2.58, "mean_angstrom": 2.94, "film_atoms": 10, "film_atoms_near_the_least": 6, "near_means_within_angstrom": 0.35}, "Tl–O": {"least_angstrom": 2.58, "mean_angstrom": 3.03, "film_atoms": 10, "film_atoms_near_the_least": 4, "near_means_within_angstrom": 0.35}, "Tl–Pt": {"least_angstrom": 2.76, "mean_angstrom": 3.44, "film_atoms": 10, "film_atoms_near_the_least": 5, "near_means_within_angstrom": 0.35}}, "in_the_top_angstrom_of_a_cell_of_the_bare_face": "2 Co, 3 O and 1 Pt", "area_angstrom2": 100.8, "film_principal_strains": [0.0431, -0.0833], "angle_as_laid_between_film_shortest_in_plane_bond_and_face_shortest_repeat_degrees": 31.3, "k_mesh": [5, 2, 1], "crystals": ["PtCoO₂ is indexed in R-3m, with a = 2.811 Å, c = 17.763 Å, as DFT relaxed it. It started from the Materials Project's entry mp-19210, which PET-MAD relaxed first."], "structure_relaxed_by_PET_MAD": {"cell_angstrom": [[0.439, 5.606, 0.0], [-17.765, 2.803, 0.0], [0.0, 0.0, 30.147]], "elements": ["Co", "Co", "O", "O", "Pt", "Pt", "O", "O", "Co", "Co", "O", "O", "Pt", "Pt", "O", "O", "Co", "Co", "O", "O", "Pt", "Pt", "O", "O", "Co", "Co", "O", "O", "Pt", "Pt", "O", "O", "Co", "Co", "O", "O", "Pt", "Pt", "O", "O", "Co", "Co", "O", "O", "Pt", "Pt", "O", "O", "Co", "Co", "O", "O", "Pt", "Pt", "O", "O", "Co", "Co", "O", "O", "Pt", "Pt", "O", "O", "Co", "Co", "O", "O", "Pt", "Pt", "O", "O", "Co", "Co", "O", "O", "Pt", "Pt", "O", "O", "Co", "Co", "O", "O", "Pt", "Pt", "O", "O", "Tl", "Tl", "Tl", "Tl", "Tl", "Tl", "Tl", "Tl", "Tl", "Tl", "Tl", "Tl", "Tl", "Tl", "Tl", "Tl", "Tl", "Tl", "Tl", "Tl", "Tl", "Tl", "Tl", "Tl", "Tl", "Tl", "Tl", "Tl", "Tl", "Tl", "Tl", "Tl", "Tl", "Tl", "Tl", "Tl", "Tl", "Tl", "Tl", "Tl"], "positions_angstrom": [[-8.275, 6.266, 14.238], [-8.441, 3.442, 14.255], [-3.61, 1.712, 14.068], [-3.387, 4.521, 14.081], [-5.574, 1.851, 13.742], [-5.341, 4.67, 13.724], [-7.57, 1.97, 13.524], [-7.354, 4.795, 13.53], [-2.255, 5.835, 13.403], [-2.488, 3.036, 13.401], [-15.087, 6.831, 13.313], [-15.31, 4.005, 13.308], [-17.047, 6.981, 12.961], [-17.267, 4.18, 12.952], [-1.502, 1.55, 12.725], [-1.281, 4.34, 12.729], [-14.434, 2.537, 12.58], [-14.2, 5.338, 12.612], [-9.073, 6.332, 12.454], [-9.287, 3.542, 12.479], [-11.035, 6.483, 12.119], [-11.248, 3.703, 12.145], [-13.01, 6.652, 11.916], [-13.226, 3.853, 11.917], [-8.331, 2.053, 11.789], [-8.109, 4.854, 11.791], [-2.986, 5.882, 11.63], [-3.202, 3.079, 11.627], [-4.956, 6.03, 11.328], [-5.176, 3.225, 11.332], [-6.942, 6.176, 11.1], [-7.161, 3.373, 11.103], [-2.252, 1.594, 10.968], [-2.032, 4.396, 10.968], [-15.125, 2.596, 10.814], [-14.912, 5.399, 10.822], [-17.095, 2.752, 10.538], [-16.876, 5.555, 10.535], [-0.869, 5.714, 10.284], [-1.091, 2.911, 10.283], [-13.732, 6.713, 10.144], [-13.95, 3.916, 10.145], [-9.053, 2.12, 10.036], [-8.833, 4.92, 10.037], [-11.038, 2.275, 9.75], [-10.818, 5.078, 9.75], [-13.007, 2.43, 9.48], [-12.787, 5.232, 9.48], [-7.674, 6.242, 9.348], [-7.894, 3.439, 9.348], [-3.0, 1.645, 9.217], [-2.78, 4.448, 9.217], [-4.97, 1.8, 8.974], [-4.75, 4.602, 8.974], [-6.936, 1.954, 8.698], [-6.716, 4.756, 8.698], [-1.615, 5.766, 8.533], [-1.835, 2.964, 8.533], [-14.471, 6.774, 8.41], [-14.691, 3.971, 8.41], [-16.448, 6.929, 8.209], [-16.667, 4.126, 8.209], [-0.876, 1.478, 7.899], [-0.656, 4.281, 7.899], [-13.736, 2.486, 7.626], [-13.516, 5.288, 7.626], [-8.399, 6.299, 7.599], [-8.619, 3.496, 7.599], [-10.42, 6.457, 7.448], [-10.639, 3.654, 7.448], [-12.31, 6.604, 7.067], [-12.529, 3.801, 7.067], [-7.585, 2.005, 6.96], [-7.365, 4.808, 6.96], [-2.328, 5.822, 6.787], [-2.547, 3.019, 6.787], [-4.332, 5.98, 6.63], [-4.552, 3.178, 6.63], [-6.264, 6.132, 6.308], [-6.484, 3.329, 6.308], [-1.513, 1.528, 6.148], [-1.293, 4.331, 6.148], [-14.582, 2.552, 6.06], [-14.363, 5.354, 6.06], [-16.44, 2.698, 5.924], [-16.221, 5.501, 5.924], [-0.187, 5.654, 5.5], [-0.406, 2.851, 5.5], [-12.045, 10.749, 14.668], [-10.656, 7.768, 14.706], [-16.008, 11.114, 15.515], [-14.219, 8.151, 15.577], [-19.571, 11.598, 16.227], [-18.047, 8.53, 15.339], [-23.43, 12.139, 16.23], [-21.816, 9.036, 16.249], [-27.088, 13.102, 16.222], [-25.349, 9.811, 16.63], [-13.26, 7.152, 18.965], [-11.318, 9.692, 18.691], [-16.725, 7.772, 18.327], [-14.752, 10.252, 18.921], [-20.095, 8.316, 19.04], [-18.105, 10.819, 19.107], [-23.736, 8.864, 19.195], [-21.723, 11.432, 19.003], [-27.556, 9.475, 19.051], [-25.431, 12.012, 19.104], [-12.627, 10.585, 21.889], [-11.07, 7.502, 21.889], [-16.18, 11.145, 21.889], [-14.623, 8.062, 21.889], [-19.733, 11.706, 21.889], [-18.176, 8.623, 21.889], [-23.286, 12.266, 21.889], [-21.729, 9.183, 21.889], [-26.838, 12.827, 21.889], [-25.282, 9.744, 21.889], [-12.92, 6.848, 24.647], [-10.924, 9.37, 24.647], [-16.473, 7.408, 24.647], [-14.476, 9.931, 24.647], [-20.026, 7.969, 24.647], [-18.029, 10.491, 24.647], [-23.578, 8.529, 24.647], [-21.582, 11.052, 24.647], [-27.131, 9.09, 24.647], [-25.135, 11.612, 24.647]]}, "structure_relaxed_by_DFT": {"cell_angstrom": [[0.439, 5.606, 0.0], [-17.765, 2.803, 0.0], [0.0, 0.0, 30.147]], "elements": ["Co", "Co", "O", "O", "Pt", "Pt", "O", "O", "Co", "Co", "O", "O", "Pt", "Pt", "O", "O", "Co", "Co", "O", "O", "Pt", "Pt", "O", "O", "Co", "Co", "O", "O", "Pt", "Pt", "O", "O", "Co", "Co", "O", "O", "Pt", "Pt", "O", "O", "Co", "Co", "O", "O", "Pt", "Pt", "O", "O", "Co", "Co", "O", "O", "Pt", "Pt", "O", "O", "Co", "Co", "O", "O", "Pt", "Pt", "O", "O", "Co", "Co", "O", "O", "Pt", "Pt", "O", "O", "Co", "Co", "O", "O", "Pt", "Pt", "O", "O", "Co", "Co", "O", "O", "Pt", "Pt", "O", "O", "Tl", "Tl", "Tl", "Tl", "Tl", "Tl", "Tl", "Tl", "Tl", "Tl", "Tl", "Tl", "Tl", "Tl", "Tl", "Tl", "Tl", "Tl", "Tl", "Tl", "Tl", "Tl", "Tl", "Tl", "Tl", "Tl", "Tl", "Tl", "Tl", "Tl", "Tl", "Tl", "Tl", "Tl", "Tl", "Tl", "Tl", "Tl", "Tl", "Tl"], "positions_angstrom": [[-8.279, 6.283, 14.255], [-8.414, 3.435, 14.283], [-3.602, 1.715, 14.059], [-3.385, 4.517, 14.065], [-5.569, 1.846, 13.726], [-5.339, 4.676, 13.695], [-7.57, 1.97, 13.509], [-7.353, 4.802, 13.525], [-2.24, 5.833, 13.409], [-2.476, 3.034, 13.392], [-15.088, 6.835, 13.296], [-15.313, 3.998, 13.288], [-17.052, 6.976, 12.946], [-17.272, 4.18, 12.937], [-1.508, 1.549, 12.699], [-1.288, 4.34, 12.7], [-14.425, 2.537, 12.572], [-14.184, 5.336, 12.622], [-9.069, 6.332, 12.453], [-9.282, 3.539, 12.49], [-11.034, 6.484, 12.125], [-11.251, 3.699, 12.155], [-13.014, 6.652, 11.897], [-13.232, 3.855, 11.897], [-8.334, 2.053, 11.788], [-8.113, 4.855, 11.796], [-2.992, 5.882, 11.616], [-3.209, 3.079, 11.622], [-4.955, 6.031, 11.336], [-5.176, 3.225, 11.349], [-6.938, 6.176, 11.1], [-7.156, 3.373, 11.106], [-2.255, 1.593, 10.966], [-2.035, 4.397, 10.966], [-15.126, 2.594, 10.82], [-14.915, 5.398, 10.814], [-17.092, 2.751, 10.565], [-16.873, 5.555, 10.549], [-0.864, 5.713, 10.289], [-1.087, 2.911, 10.287], [-13.734, 6.712, 10.145], [-13.952, 3.916, 10.144], [-9.063, 2.121, 10.031], [-8.843, 4.92, 10.034], [-11.038, 2.275, 9.75], [-10.818, 5.078, 9.75], [-13.007, 2.43, 9.48], [-12.787, 5.232, 9.48], [-7.674, 6.242, 9.348], [-7.894, 3.439, 9.348], [-3.0, 1.645, 9.217], [-2.78, 4.448, 9.217], [-4.97, 1.8, 8.974], [-4.75, 4.602, 8.974], [-6.936, 1.954, 8.698], [-6.716, 4.756, 8.698], [-1.615, 5.766, 8.533], [-1.835, 2.964, 8.533], [-14.471, 6.774, 8.41], [-14.691, 3.971, 8.41], [-16.448, 6.929, 8.209], [-16.667, 4.126, 8.209], [-0.876, 1.478, 7.899], [-0.656, 4.281, 7.899], [-13.736, 2.486, 7.626], [-13.516, 5.288, 7.626], [-8.399, 6.299, 7.599], [-8.619, 3.496, 7.599], [-10.42, 6.457, 7.448], [-10.639, 3.654, 7.448], [-12.31, 6.604, 7.067], [-12.529, 3.801, 7.067], [-7.585, 2.005, 6.96], [-7.365, 4.808, 6.96], [-2.328, 5.822, 6.787], [-2.547, 3.019, 6.787], [-4.332, 5.98, 6.63], [-4.552, 3.178, 6.63], [-6.264, 6.132, 6.308], [-6.484, 3.329, 6.308], [-1.513, 1.528, 6.148], [-1.293, 4.331, 6.148], [-14.582, 2.552, 6.06], [-14.363, 5.354, 6.06], [-16.44, 2.698, 5.924], [-16.221, 5.501, 5.924], [-0.187, 5.654, 5.5], [-0.406, 2.851, 5.5], [-12.073, 10.745, 14.684], [-10.662, 7.787, 14.692], [-15.936, 11.072, 15.482], [-14.172, 8.113, 15.665], [-19.554, 11.556, 16.207], [-18.009, 8.486, 15.304], [-23.422, 12.129, 16.17], [-21.792, 8.992, 16.216], [-27.088, 13.198, 16.108], [-25.39, 9.89, 16.616], [-13.307, 7.098, 18.884], [-11.461, 9.652, 18.267], [-16.73, 7.753, 18.189], [-14.773, 10.212, 18.747], [-20.073, 8.268, 18.891], [-18.072, 10.777, 18.971], [-23.756, 8.781, 19.031], [-21.739, 11.357, 18.863], [-27.694, 9.481, 18.857], [-25.574, 12.052, 18.919], [-12.618, 10.644, 21.638], [-11.061, 7.561, 21.638], [-16.171, 11.204, 21.638], [-14.614, 8.121, 21.638], [-19.724, 11.765, 21.638], [-18.167, 8.682, 21.638], [-23.277, 12.326, 21.638], [-21.72, 9.243, 21.638], [-26.83, 12.886, 21.638], [-25.273, 9.803, 21.638], [-12.911, 6.907, 24.396], [-10.915, 9.429, 24.396], [-16.464, 7.468, 24.396], [-14.468, 9.99, 24.396], [-20.017, 8.028, 24.396], [-18.021, 10.55, 24.396], [-23.57, 8.589, 24.396], [-21.574, 11.111, 24.396], [-27.123, 9.149, 24.396], [-25.126, 11.672, 24.396]]}, "work_of_adhesion_is_capped": "The calculated work to part is larger than the metal's own work of cohesion, so the work of adhesion is the latter. The work to part is the interface's, and a margin of under about 0.1 J/m² doesn't settle which would break first.", "notes_on_the_results": {"known_limit": "There is no Hubbard U, and no spin unless the metal is a magnet, so the oxide's metal ions at the cut face may be poorly described. ", "warnings": ["In every placing that PET-MAD tried, some atom left its layer, so this interface is not abrupt."]}, "run_times": ["search of a film's placings with PET-MAD (128 atoms): 94 s on 16 vCPUs (AMD EPYC).", "r²SCAN+rVV10 relaxation of a slab, 5 runs (40 to 128 atoms): 166 to 612 s each on 16 vCPUs (AMD EPYC, Intel Xeon)."]}